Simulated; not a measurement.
{"material": "amorphous SiO₂/largely crystalline HfO₂ with an oxide layer of 50% Ga and 50% Gd", "family": "dipole layers between amorphous silica and largely crystalline hafnia", "design": {"dopant": "Ga", "codopant": "Gd", "share": 50}, "added_cations_1e14_per_cm2": {"Ga": 3.63, "Gd": 3.63}, "method": "Learned potentials made this structure. NEP89 quenched the two films, and PET-MAD relaxed them, and then, with every mass set to 25 u, melted the middle of the stack at 5000 K, held it at 3200 K for 4.5 ps, cooled it to 1400 K in 9 ps and then to 100 K, and relaxed it. r²SCAN in VASP at 420 eV (PAW, Γ point, dipole correction) then relaxed it for up to 12 steps, towards 0.12 eV/Å. Atoms tagged 0 stayed where the potentials put them, and those tagged 2 moved as one body. A threshold shift is the vacuum step of a blank, which is the same stack with a layer of HfO₂, less this stack's. The learned potential is poor for open 4f shells, so it melted Y in place of Gd, and only the DFT relaxation tells the two apart. There Gd is trivalent, with its 4f electrons held in the core, so their levels are left out of the gap. Our DFT code has no PAW file of Eu, Gd or Yb with 4f in the core, so VASP calculated these cells. The undoped ones are our DFT code's.", "check_against_measurements": "This method missed its check: for six elements, differences between mean shifts were 0.32 V off, where 0.25 was allowed and predicting no change gives 0.44. That supports a large change's direction, and not its size. The other quantities are unchecked. No measured shift was compared for Ga. Measured with Gd alone, in other stacks: about −0.35 V from a cap of unknown dose, though +0.11 V without the gate's silicon overlayer (Caraveo-Frescas et al., Applied Physics Letters, 2012).", "limits": "There is no silicon channel, gate metal or fixed charge, and the layer was put at the interface by hand. The potentials have no explicit long-range electrostatics. PET-MAD's energies favour large dipoles more than r²SCAN's do, so it probably exaggerates differences between layers. The slab's free faces can set its gap. The melt's height is fixed by an assumed volume for each oxide, which the added thickness mostly repeats.", "note": "This is one small glass. Its step scatters from glass to glass by 0.6 to 1.2 V, depending on the layer, so only the mean of many is a prediction. A state's shares are of its weight inside VASP's PAW spheres, and another division would give other shares.", "zero_of_the_shifts": "The blank only adds HfO₂ to HfO₂, which should shift nothing, yet its vacuum step lies 0.26 ± 0.05 V from that of the stack with no layer, for an unknown cause. So the zero of these shifts is unsure by about that much, and those from the blank were mostly more negative than the measured ones. This layer's mean shift is negative from the blank and positive from the stack with no layer, so the calculation doesn't show which way it moves a threshold.", "threshold_shift_of_all_cells_V": {"mean": -0.247, "standard_error": 0.072, "cells": 127, "mean_from_the_stack_with_no_layer": 0.017}, "r2SCAN": {"vacuum_step_hafnia_less_silica_eV": -0.864, "slab_gap_eV": 4.376, "highest_filled_state_shares": {"Si": 0.0, "O": 0.95, "Hf": 0.05, "Ga": 0.0, "Gd": 0.0}, "lowest_empty_state_shares": {"Si": 0.05, "O": 0.38, "Hf": 0.16, "Ga": 0.33, "Gd": 0.08}, "threshold_shift_V": -0.762, "largest_force_left_eV_per_angstrom": 0.165, "dopants": {"Ga": {"effective_coordination_number": 4.52, "oxygen_bond_angstrom": 1.911, "share_of_its_oxygens_on_Si": 0.21, "share_of_its_oxygens_on_Hf": 0.84}, "Gd": {"effective_coordination_number": 5.11, "oxygen_bond_angstrom": 2.266, "share_of_its_oxygens_on_Si": 0.26, "share_of_its_oxygens_on_Hf": 0.74}}, "Si_O_Si_bridges": 44, "oxygens_on_one_Si": 8, "O_O_bonds": 0}, "structure_from_the_learned_potentials": {"cell_angstrom": [10.5, 10.5, 29.0], "elements": "Si Si O O Si O O Si O Si Si Si O O O O Si Si O O O O Si O O O O O Si O Si O O O O O Si O Si O Si O O O O O O O O O Si O Si Si Si Si O Si O O O O O Si Si O O O O O O Si O O O O O O Hf O O O O O Hf O O Hf O Hf O O Hf O O O Hf Hf O Hf Hf O O Hf O O O O Hf Hf O Hf Hf Hf O O O O Hf O O O O O O O Hf O Hf Hf O O Hf O O O O Hf Hf Hf O Hf O O O Ga Ga O O O Gd O Ga Gd O O Gd O O O O Ga Gd O", "tags": "10011110111001011101001010100101101010011100011111101000111000010011101011221221211222222111112112122221121222212121111222111111212221212121112211111111111111111111", "positions_angstrom": [[6.544, 3.457, 12.209], [10.06, 7.42, 6.422], [2.42, 7.739, 7.561], [3.615, 8.013, 9.841], [2.271, 4.1, 14.079], [0.872, 3.338, 9.776], [5.969, 5.771, 10.0], [6.4, 3.985, 6.969], [5.884, 0.085, 10.992], [2.648, 0.079, 12.191], [9.351, 0.836, 11.822], [7.18, 6.887, 6.116], [9.618, 8.591, 7.474], [3.833, 1.137, 12.457], [2.889, 2.609, 8.485], [0.638, 9.125, 9.488], [0.756, 3.422, 11.415], [7.206, 4.704, 9.754], [6.654, 5.325, 6.026], [0.548, 8.138, 15.227], [2.307, 5.9, 5.765], [6.117, 7.909, 5.386], [4.782, 5.354, 11.061], [0.992, 3.598, 6.959], [3.953, 4.281, 10.181], [8.722, 7.001, 5.557], [9.629, 7.404, 11.118], [6.251, 1.048, 8.533], [8.091, 9.01, 7.839], [5.428, 4.617, 12.355], [3.432, 8.661, 8.411], [1.977, 0.466, 10.758], [1.612, 3.08, 15.22], [0.709, 1.144, 8.406], [6.819, 3.349, 10.607], [4.889, 4.062, 7.538], [9.446, 5.92, 11.741], [2.571, 5.163, 8.24], [4.986, 8.916, 6.011], [10.117, 9.919, 11.619], [1.48, 10.499, 9.272], [8.661, 0.634, 13.229], [0.806, 8.001, 5.518], [0.138, 6.085, 7.183], [6.625, 2.439, 6.388], [6.077, 2.007, 12.775], [8.282, 1.088, 10.587], [9.23, 6.052, 13.408], [10.322, 2.161, 11.84], [8.39, 5.309, 10.666], [3.142, 7.866, 11.362], [2.778, 10.134, 8.404], [0.197, 8.588, 10.962], [1.266, 2.675, 8.294], [3.678, 4.028, 8.605], [6.469, 0.862, 6.908], [0.19, 4.92, 11.655], [5.345, 0.545, 12.454], [10.011, 5.3, 15.964], [7.447, 4.266, 8.168], [7.717, 10.283, 6.852], [4.834, 8.659, 7.617], [3.55, 8.438, 5.324], [7.02, 0.358, 9.852], [1.484, 5.181, 7.014], [7.299, 7.582, 7.602], [1.983, 3.487, 12.564], [7.706, 9.467, 9.334], [1.823, 5.655, 14.278], [5.354, 0.035, 5.983], [3.896, 6.506, 11.795], [2.321, 7.546, 5.946], [7.653, 0.888, 19.984], [7.659, 2.6, 18.027], [3.59, 4.385, 23.625], [6.036, 7.879, 23.673], [2.561, 2.402, 17.914], [6.355, 6.127, 21.86], [7.472, 0.879, 22.14], [2.466, 4.439, 19.87], [3.634, 6.124, 21.664], [5.134, 9.684, 17.938], [2.481, 7.848, 20.003], [8.889, 9.627, 21.664], [7.473, 4.378, 22.146], [8.843, 7.88, 23.621], [3.589, 0.88, 23.616], [2.224, 7.876, 22.142], [6.031, 0.875, 23.665], [1.838, 9.642, 15.208], [0.087, 9.323, 18.603], [10.114, 4.344, 19.649], [6.359, 0.889, 18.201], [5.096, 5.996, 17.711], [8.837, 0.881, 23.617], [5.79, 10.197, 13.748], [8.91, 9.738, 19.57], [10.137, 6.127, 23.25], [10.162, 0.963, 19.752], [2.224, 4.378, 22.147], [4.889, 9.625, 23.244], [6.354, 2.629, 21.858], [1.109, 9.628, 21.862], [6.465, 4.389, 18.14], [6.041, 0.839, 16.15], [6.034, 4.374, 23.676], [3.428, 8.36, 15.136], [8.883, 2.632, 21.664], [4.886, 6.126, 23.252], [2.221, 0.879, 22.145], [3.634, 2.635, 21.666], [8.937, 6.059, 19.573], [7.475, 7.877, 22.146], [3.819, 2.686, 19.517], [1.105, 6.127, 21.855], [5.824, 8.015, 16.053], [2.568, 6.402, 17.702], [7.988, 7.912, 20.004], [9.047, 2.648, 19.484], [8.841, 4.385, 23.622], [3.637, 9.625, 21.66], [1.104, 2.628, 21.855], [2.441, 0.809, 19.997], [5.041, 7.814, 19.586], [0.082, 6.624, 18.625], [4.993, 4.409, 19.679], [1.138, 0.71, 18.394], [1.629, 10.431, 13.406], [10.136, 9.626, 23.251], [3.841, 6.114, 19.44], [0.786, 7.875, 23.672], [0.78, 0.879, 23.674], [4.886, 2.628, 23.251], [4.935, 0.943, 19.69], [0.784, 4.375, 23.672], [7.643, 4.366, 19.955], [3.593, 7.878, 23.614], [3.843, 9.611, 19.486], [10.135, 2.628, 23.249], [6.374, 7.933, 17.988], [9.066, 2.721, 15.285], [8.416, 4.586, 14.977], [6.36, 9.626, 21.852], [8.883, 6.129, 21.664], [3.595, 9.214, 12.12], [4.985, 9.643, 15.457], [0.233, 6.472, 14.72], [10.489, 2.569, 17.801], [6.817, 4.444, 16.044], [7.728, 3.727, 13.25], [7.38, 1.473, 14.561], [5.129, 2.73, 17.835], [1.378, 7.936, 18.449], [3.85, 2.323, 16.081], [0.742, 0.527, 16.304], [7.625, 6.194, 18.057], [3.997, 6.432, 15.805], [2.444, 9.517, 17.944], [7.65, 9.655, 17.996], [3.788, 4.164, 14.729], [1.538, 7.873, 11.588], [0.154, 2.228, 15.959], [1.044, 4.618, 18.087], [3.52, 0.342, 15.528]]}, "structure_after_r2SCAN": {"cell_angstrom": [10.5, 10.5, 29.0], "elements": "Si Si O O Si O O Si O Si Si Si O O O O Si Si O O O O Si O O O O O Si O Si O O O O O Si O Si O Si O O O O O O O O O Si O Si Si Si Si O Si O O O O O Si Si O O O O O O Si O O O O O O Hf O O O O O Hf O O Hf O Hf O O Hf O O O Hf Hf O Hf Hf O O Hf O O O O Hf Hf O Hf Hf Hf O O O O Hf O O O O O O O Hf O Hf Hf O O Hf O O O O Hf Hf Hf O Hf O O O Ga Ga O O O Gd O Ga Gd O O Gd O O O O Ga Gd O", "tags": "10011110111001011101001010100101101010011100011111101000111000010011101011221221211222222111112112122221121222212121111222111111212221212121112211111111111111111111", "positions_angstrom": [[6.508, 3.487, 12.094], [10.06, 7.42, 6.422], [2.42, 7.739, 7.561], [3.598, 7.986, 9.828], [2.144, 4.284, 13.82], [0.794, 3.401, 9.696], [5.861, 5.808, 9.9], [6.4, 3.985, 6.969], [5.794, 0.093, 10.907], [2.581, 0.104, 12.15], [9.33, 0.815, 11.792], [7.18, 6.887, 6.116], [9.618, 8.591, 7.474], [3.759, 1.18, 12.405], [2.889, 2.609, 8.485], [0.663, 9.101, 9.425], [0.652, 3.437, 11.318], [7.12, 4.754, 9.703], [6.654, 5.325, 6.026], [0.62, 8.094, 15.585], [2.307, 5.9, 5.765], [6.117, 7.909, 5.386], [4.728, 5.392, 11.021], [0.992, 3.598, 6.959], [3.913, 4.277, 10.184], [8.722, 7.001, 5.557], [9.618, 7.387, 10.963], [6.251, 1.048, 8.533], [8.091, 9.01, 7.839], [5.44, 4.681, 12.29], [3.432, 8.661, 8.411], [1.927, 0.497, 10.717], [1.479, 3.296, 14.967], [0.709, 1.144, 8.406], [6.73, 3.371, 10.493], [4.889, 4.062, 7.538], [9.333, 5.972, 11.68], [2.571, 5.163, 8.24], [4.986, 8.916, 6.011], [10.047, 9.898, 11.498], [1.47, 10.495, 9.247], [8.713, 0.609, 13.23], [0.806, 8.001, 5.518], [0.138, 6.085, 7.183], [6.625, 2.439, 6.388], [6.019, 2.049, 12.665], [8.209, 1.102, 10.612], [9.105, 6.219, 13.322], [10.308, 2.128, 11.753], [8.238, 5.401, 10.638], [3.103, 7.887, 11.347], [2.778, 10.134, 8.404], [0.177, 8.576, 10.881], [1.266, 2.675, 8.294], [3.678, 4.028, 8.605], [6.469, 0.862, 6.908], [-0.022, 4.865, 11.637], [5.271, 0.578, 12.361], [9.872, 5.353, 15.81], [7.447, 4.266, 8.168], [7.717, 10.283, 6.852], [4.834, 8.659, 7.617], [3.55, 8.438, 5.324], [6.99, 0.353, 9.844], [1.484, 5.181, 7.014], [7.299, 7.582, 7.602], [1.941, 3.578, 12.348], [7.703, 9.472, 9.328], [1.649, 5.823, 13.978], [5.354, 0.035, 5.983], [3.85, 6.524, 11.795], [2.321, 7.546, 5.946], [7.444, 0.985, 19.579], [7.47, 2.682, 17.627], [3.364, 4.487, 23.176], [5.81, 7.981, 23.224], [2.391, 2.505, 17.527], [6.129, 6.229, 21.412], [7.246, 0.981, 21.692], [2.274, 4.528, 19.49], [3.408, 6.226, 21.216], [4.936, 9.733, 17.524], [2.258, 7.976, 19.511], [8.663, 9.729, 21.215], [7.247, 4.48, 21.698], [8.617, 7.982, 23.173], [3.363, 0.982, 23.167], [1.998, 7.978, 21.694], [5.805, 0.977, 23.217], [1.822, 9.702, 15.15], [-0.1, 9.44, 18.202], [9.896, 4.43, 19.23], [6.149, 0.984, 17.884], [4.99, 6.144, 17.421], [8.611, 0.983, 23.168], [5.757, 10.207, 13.603], [8.724, 9.84, 19.149], [9.911, 6.229, 22.801], [9.936, 1.046, 19.381], [1.998, 4.48, 21.698], [4.663, 9.727, 22.795], [6.128, 2.731, 21.41], [0.883, 9.73, 21.414], [6.268, 4.488, 17.805], [5.826, 0.992, 15.879], [5.808, 4.476, 23.227], [3.372, 8.441, 14.861], [8.657, 2.734, 21.216], [4.66, 6.228, 22.803], [1.995, 0.981, 21.696], [3.408, 2.737, 21.217], [8.777, 6.144, 19.15], [7.249, 7.979, 21.697], [3.615, 2.802, 19.122], [0.879, 6.229, 21.406], [5.81, 8.064, 15.743], [2.452, 6.43, 17.292], [7.758, 8.006, 19.53], [8.854, 2.738, 19.075], [8.615, 4.487, 23.173], [3.411, 9.727, 21.211], [0.878, 2.73, 21.406], [2.217, 0.881, 19.573], [4.835, 7.938, 19.231], [-0.075, 6.718, 18.287], [4.78, 4.524, 19.297], [0.911, 0.818, 18.03], [1.513, 10.399, 13.304], [9.91, 9.729, 22.803], [3.632, 6.238, 19.049], [0.56, 7.977, 23.223], [0.554, 0.981, 23.225], [4.66, 2.73, 22.802], [4.691, 1.009, 19.288], [0.558, 4.477, 23.224], [7.44, 4.466, 19.541], [3.367, 7.98, 23.166], [3.611, 9.676, 19.054], [9.909, 2.73, 22.8], [6.247, 7.994, 17.698], [8.957, 2.923, 15.078], [8.264, 4.744, 14.774], [6.134, 9.728, 21.404], [8.657, 6.231, 21.215], [3.552, 9.262, 12.046], [4.897, 9.707, 15.277], [0.149, 6.594, 14.698], [10.31, 2.607, 17.472], [6.563, 4.536, 15.681], [7.75, 3.78, 13.048], [7.35, 1.557, 14.456], [4.97, 2.84, 17.526], [1.152, 8.012, 17.808], [3.772, 2.453, 15.723], [0.574, 0.642, 15.942], [7.5, 6.253, 17.619], [4.036, 6.492, 15.429], [2.248, 9.644, 17.44], [7.452, 9.788, 17.606], [3.665, 4.339, 14.412], [1.498, 7.877, 11.56], [0.058, 2.349, 15.614], [0.89, 4.682, 17.674], [3.404, 0.432, 15.263]]}, "run_times": ["melt and quench of 2 cells with the learned potential PET-MAD, 64 runs (164 atoms): 2,057 to 6,006 s each on 4 vCPUs (AMD EPYC, Intel Xeon).", "r²SCAN relaxation in VASP, 128 runs (164 atoms): 803 to 10,857 s each on 16 vCPUs (AMD EPYC, Intel Xeon).", "HSE06 single point in VASP, 4 runs (164 atoms): 1,574 to 2,315 s each on 16 vCPUs (AMD EPYC, Intel Xeon)."]}